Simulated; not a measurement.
{"material": "Cmcm YGe₃(010) on P4/mmm TiAl(110)", "family": "joints between two conductors", "design": {"substrate": "TiAl", "film": "YGe3", "fit": 1}, "method": "One abrupt interface between two stoichiometric slabs in vacuum, at 0 K, with the film strained to the substrate. Indices are on the axes of each space group's standard setting. Each crystal was relaxed beforehand in r²SCAN+rVV10 in VASP. The learned potential PET-MAD ranked its faces and endings, and with D3 chose the arrangement, and but for magnetic metals and some other magnets set the film's thinning and inner displacements and each slab's far face, which DFT holds as they are. r²SCAN+rVV10 in our DFT code (PAW, 480 eV, dipole correction) relaxed up to 6 Å on each side of the interface, and the same atoms of each slab alone, for up to three pairs of endings. The values are those of the pair with the highest work of separation less the cost of its two cuts, which is the potential's less what the bare slabs gain in DFT.", "check_against_measurements": {"summary": "The works were compared with published values for 30 pairs. The 6 pairs of solid elements, whose values rest on estimated surface energies, were 0.27 J/m² off (root mean square), but the 24 of a metal on a carbide, nitride or boride, mostly measured as liquid drops and then raised by 28% (the median by which the solid metals' calculated surface energies exceed their liquids' measured surface tensions), were 1.3 J/m² too high on average, and their differences hardly beat predicting none (1.15 against 1.26 J/m²). The work functions of 41 faces, nearly all of elements, were 0.31 eV off, and 0.11 eV too low on average. Works between other compounds, and the distance, are unchecked. About a fifth of the library was added after this comparison: most of its magnets, ordered alloys and semimetals, every crystal of over 24 atoms, and those with Pr, Nd or a noble gas.", "properties": {"work of separation": {"bar": "missed, with an error in a change of 1.18 J/m², against a bar of 0.45 and 1.44 for predicting no change", "least_change_taken_as_resolved": "1.45 J/m²"}, "contact potential": {"bar": "missed, with an error in a change of 0.41 eV, against a bar of 0.30 and 0.82 for predicting no change", "least_change_taken_as_resolved": "0.45 eV"}}}, "warnings": ["Nothing tests how far the two crystals would react in time, or whether this interface could be grown. Other faces, endings or oxygen contents can give very different values."], "caution": "Some of these results are doubtful; see the notes after them.", "substrate": {"formula": "TiAl", "space_group": "P4/mmm", "lattice_lengths_A": [2.806, 2.806, 4.061], "face": "(110)", "cells_in_the_ending": 1, "outer_planes_before_relaxing": "TiAl, TiAl at 2.0 Å", "on_the_relaxed_bare_face": "each element's outermost atom lies at a depth of 0.0 Å for Al and 0.0 Å for Ti", "bare_work_function_eV": 4.18}, "film": {"formula": "YGe3", "space_group": "Cmcm", "lattice_lengths_A": [3.998, 21.045, 3.886], "face": "(010)", "cells_in_the_ending": 1, "outer_planes_before_relaxing": "Ge₂, Y at 2.3 Å", "on_the_relaxed_bare_face": "each element's outermost atom lies at a depth of 0.0 Å for Ge and 2.8 Å for Y", "note": "The lattice lengths are the unstrained crystal's, and the bare levels the strained film's.", "bare_work_function_eV": 5.0}, "fit": "1 cell of YGe₃(010) on 1 of TiAl(110), with [001] along [1-10], in 16.1 Å² and 28 atoms; the film is strained by +2.1% and +1.6% in the plane and −1.0% along its normal", "values": {"work_of_separation_J_per_m2": 3.51, "shortest_distance_across_A": 2.68, "contact_potential_eV": 0.81}, "standard_errors": {}, "definitions": {"work_of_separation_J_per_m2": "The energy to part the interface into two relaxed slabs, with the film still strained.", "shortest_distance_across_A": "The shortest distance between an atom of the substrate and one of the film.", "contact_potential_eV": "The film's work function less the substrate's, on the bare faces that join."}, "search": ["the learned potential PET-MAD, with D3's dispersion, relaxed 30 placings of 3 pairs of endings, and has a work of separation of 3.73 J/m² for this one", "TiAl ends, before relaxing and in one cell of its face, in TiAl, TiAl at 2.0 Å", "YGe₃ ends, before relaxing and in one cell of its face, in Ge₂, Y at 2.3 Å", "TiAl's (110) is (100) on the fcc-like axes that are often used for it"], "other_endings": ["in the same DFT with YGe₃ ending in Ge₂, Ge₂ at 2.5 Å, which ranks 0.19 J/m² behind: contact potential +0.60 eV and work of separation 3.34 J/m², with a bare work function of 4.78 eV for YGe₃ and Ge–Ti nearest across (its joined cell's furthest atom, of Ge, moved 0.25 Å)", "in the same DFT with YGe₃ ending in Y, Ge at 1.0 Å, Ge at 2.6 Å, which ranks 1.27 J/m² behind: contact potential −1.56 eV and work of separation 2.26 J/m², with a bare work function of 2.62 eV for YGe₃ and Y–Al nearest across (its joined cell's furthest atom, of Y, moved 0.28 Å)"], "bonding": "shortest distance across 2.68 Å (Ge–Ti, the film's atom first); contacts within 1.17 times their covalent radii and 0.7 Å of both atoms' shortest: Ge–Ti 24.8 per nm² at 2.68–2.72 Å, Ge–Al 12.4 per nm² at 2.80 Å", "structure": {"cell_A": [[3.969, 0.0, 0.0], [0.0, 4.061, 0.0], [0.0, 0.0, 43.2]], "symbols": "Ti Al Ti Al Ti Al Ti Al Ti Al Ti Al Ge Ge Y Ge Ge Y Ge Ge Ge Ge Y Ge Ge Y Ge Ge", "substrate_atoms": 12, "positions_from_the_learned_potential_A": [[1.98, 4.06, 6.51], [3.97, 2.03, 6.52], [0.0, 4.06, 8.48], [1.98, 2.03, 8.45], [1.98, 4.06, 10.45], [3.97, 2.03, 10.45], [0.0, 0.0, 12.4], [1.98, 2.03, 12.42], [1.99, 0.0, 14.38], [0.0, 2.03, 14.38], [0.0, 0.0, 16.47], [1.99, 2.04, 16.28], [3.97, 2.04, 36.69], [2.01, 0.03, 36.66], [1.98, 2.05, 34.24], [3.97, 0.02, 33.44], [1.98, 0.03, 31.81], [3.97, 2.06, 30.88], [3.97, 0.03, 28.66], [1.98, 2.06, 28.61], [3.97, 0.03, 26.2], [1.98, 2.06, 26.15], [1.98, 0.03, 23.93], [3.97, 2.06, 23.0], [1.98, 2.05, 21.41], [3.97, 0.02, 20.48], [0.0, 2.05, 18.29], [1.98, 0.02, 18.28]], "relaxed_positions_A": [[1.98, 4.06, 6.51], [3.97, 2.03, 6.52], [0.0, 4.06, 8.48], [1.98, 2.03, 8.45], [1.98, 4.06, 10.45], [3.97, 2.03, 10.45], [-0.0, -0.0, 12.4], [1.98, 2.03, 12.44], [1.98, 0.0, 14.4], [-0.0, 2.03, 14.41], [-0.0, 0.0, 16.49], [1.98, 2.03, 16.33], [3.97, 2.02, 36.75], [2.01, 0.01, 36.73], [1.98, 2.04, 34.31], [3.97, 0.01, 33.5], [1.99, 0.01, 31.88], [3.97, 2.04, 30.95], [3.97, 0.01, 28.73], [1.98, 2.04, 28.68], [3.97, 0.01, 26.26], [1.98, 2.04, 26.21], [1.98, 0.01, 24.0], [3.97, 2.04, 23.06], [1.98, 2.04, 21.48], [3.97, 0.01, 20.49], [0.0, 2.04, 18.3], [1.98, 0.01, 18.3]], "largest_force_eV_per_A": 0.011}, "notes_on_the_results": {"warnings": ["Alone, the slab of YGe₃ has rearranged, moving an atom of Ge by 1.7 Å. Its bare levels are that slab's, and the work is measured against it."]}, "run_times": ["structure search with the learned potential PET-MAD and D3 (28 atoms): 92 s on 16 vCPUs (AMD EPYC).", "r²SCAN+rVV10 relaxation of a slab in our DFT code, 7 runs (12 to 28 atoms): 24 to 136 s each on 16 vCPUs (Intel Xeon).", "r²SCAN+rVV10 single point of a slab in our DFT code, 4 runs (12 to 28 atoms): 10 to 75 s each on 16 vCPUs (Intel Xeon).", "r²SCAN+rVV10 single point of a slab in our DFT code, 3 runs (16 to 28 atoms): 62 to 112 s each on 16 vCPUs (Intel Xeon)."]}